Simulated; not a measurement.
{"formula": "Ba2HfSe2S2", "space_group": "I4/mmm", "property": "spin–orbit splittings at the band edges", "method": {"name": "r²SCAN with spin–orbit coupling", "program": "dft", "known_error": "In our tests on 11 semiconductors with no atom heavier than tellurium, r²SCAN's split-off energies were typically 5% under the measured ones (in Carrier and Wei, arXiv:cond-mat/0403409), while its gaps are usually too narrow, and its spin splittings have had only one test against measurement (Sakano et al., arXiv:1205.3005)."}, "notes": ["The bands, and so the gap, were made self-consistent with spin–orbit coupling, with no atom moved.", "The crystal has an inversion, which with time reversal keeps every level twofold, so no band's spins are split.", "The remaining notes are on the crystal's structure and ground state.", "With spin–orbit coupling a gap in r²SCAN+rVV10 is usually too narrow, so it needn't be nearer the real one than the gap without."], "caution": "The crystal's structure or ground state is in some doubt; see the notes after the results.", "structure": {"cell": {"a": 4.939, "c": 16.352}, "sites": [["Ba", "4e", 0, 0, 0.3611], ["Hf", "2a", 0, 0, 0], ["Se", "4e", 0, 0, 0.1644], ["S", "4c", 0, 0.5, 0]], "relaxed_in": "r²SCAN+rVV10", "starting_structure": "a calculated one from the Alexandria database"}, "values": {"r²SCAN_gap_without_the_coupling_eV": 0.98, "r²SCAN_gap_with_the_coupling_eV": 0.87, "valence_top_at": "Γ", "conduction_bottom_at": "Γ", "valence_split_off_energy_eV": 0.4, "valence_spin_splitting_meV": 0, "valence_spin_splitting_coefficient_α_eV_Å": 0, "conduction_spin_splitting_meV": 0, "conduction_spin_splitting_coefficient_α_eV_Å": 0}, "ground_state": {"method": "r²SCAN+rVV10", "program": "dft", "energy_above_hull_meV_per_atom": 0, "magnetic_order": "none"}, "notes_on_the_results": {"notes": ["Without the coupling, the valence edge at Γ has three levels within 101 meV. With it, the second pair of levels there lies 83 meV lower than the first, and the third 448 meV lower. That fits one threefold level which the crystal field has split, with a split-off energy of 398 meV, though the levels' orbitals weren't examined.", "Without the coupling, the conduction edge isn't a threefold level that lies clear of the other bands, so it gets no split-off energy.", "The remaining notes are on the crystal's structure and ground state.", "At its size, the gap in r²SCAN+rVV10 is typically 20 to 40% too narrow, by our tests, and can be under half the real one."]}, "run_times": {"this_property": ["r²SCAN single point, 2 runs (7 atoms): 9 s (75 k-points) and 11 s (243 k-points) on 4 vCPUs (AMD EPYC).", "r²SCAN single point with band energies, 2 runs (7 atoms, 147 k-points): 10 s (bands at 7 k-points) and 16 s (bands at 65 k-points) on 4 vCPUs (AMD EPYC).", "r²SCAN+SOC single point with band energies (7 atoms, 72 k-points, with a search for the band edges over many further k-points): 12 s on 16 vCPUs (AMD EPYC).", "Together these used 6.3 vCPU-minutes."]}}